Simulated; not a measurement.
{"what": "the O 1s, Hf 4f and Si 2p XPS lines at a defect", "defect": "interstitial H", "place": "1.7 Å into the amorphous SiO₂ from interface 4, the lower (110) face of Si under SiO₂", "stack": "HfO₂/SiO₂ on Si(110)", "series": ["XPS lines: interstitial H in a stack of HfO₂/SiO₂ on Si(110), by its depth at interface 3, the second interface of SiO₂ with HfO₂"], "model": "The clean cell has 290 atoms and is 10.9 × 11.5 Å in the plane. It repeats 15 Å of Si, 5 Å of amorphous SiO₂, 10 Å of amorphous HfO₂ and 5 Å of amorphous SiO₂, with no vacuum. The cell is a periodic stack of 15 Å of Si(110), at its own r²SCAN lattice in the plane, and 10 Å of amorphous HfO₂, of about 8.9 g/cm³, with 5 Å of amorphous SiO₂ between them on each side. The channel's two faces have 20 Si–O and 4 Si–H bonds. The film has just enough oxygen to close every shell. The learned potentials NEP89 and PET-MAD melted the film and cooled it over about 160 ps, with restraints that kept the faces' chosen bonds, the layers and a small dipole, and kept it from crystallising. It was chosen from several such quenches for a clean gap and a weak field in the channel, in r²SCAN. r²SCAN made and undid 24 defects in it, to let it settle, and relaxed its atoms and its period. A real interface has many local structures, and this is only one model.", "method": "XPS binding energies by ΔSCF in VASP 6.6.1, with plane waves to 420 eV and PAW potentials, in the screened hybrid HSE06, the meta-GGA r²SCAN and the GGA PBEsol, each self-consistent. A binding energy is the total energy with one core electron taken from one atom, less the ground state's, with the atoms held. The valence electrons relax about the hole. The hole is spherical and has no spin, and the other core electrons are frozen, so there are no multiplets, spin–orbit splittings, satellites or widths. The structures were relaxed beforehand in our DFT code's HSE06. The runs have the one k-point (¼, ¼, ¼). The electron leaves the cell, and the hole's periodic images are removed by this study's own solution of Komsa and Pasquarello's model, with the layers' calculated optical permittivities. That leaves a lone hole at its nearest interface, with the thick layer on each side going on for ever, and with any layer of under 8.5 Å between them as it is. No layer has free carriers. The defect has the lowest form that a search found near its site, from starts that were built by rule or proposed by learned potentials. It's named as it was built, and its bonds show what it became. Only a few of the added and near atoms have a hole. Most near ones were picked for a bond to an added atom or for the largest change of their potential in our DFT code, so they aren't typical. Each charge has the spin that a search for lower electronic states found in our DFT code, and keeps it with the hole. Of the charges that stayed at the defect, those given are up to three that HSE06 has lowest as the Fermi level crosses the gap of Si, with the one at its top, and the neutral one of a bare O vacancy. None under −4 was tried, and those over +4 only for some impurities and added protons. The defect's own images are removed by that model too, with static permittivities, and its cell is lined up with the clean stack at the far atoms. The PAW files are H, Hf_sv_GW, O and Si_GW. VASP's warning from BRMIX comes once, as a charged cell's run starts from neutral atoms' densities, and is harmless there. Where mixing didn't settle, a run went on by direct minimisation, and any error from FEXCP is that first try's.", "known_errors": "Against measurements, this study's HSE06 values (r²SCAN's at metals) were off on average by 0.32 eV (28.4%) in 55 shifts of atoms at interfaces or defects (with the right sign in 50 of the 51 of 0.3 eV or more), 0.33 eV (12.1%) in 16 shifts between layers (with the right sign in 16 of the 16 of 0.3 eV or more) and 0.42 eV (42% of a typical shift of 1 eV) in 38 lines counted from another element's or from a metal's Fermi level. Our marks are 25% with nine right signs in ten for each of the first two groups, and 0.5 eV for the third. By those, the first misses. Without GeO₂'s values, whose miss led us to change Ge's PAW file, the first group was 0.29 eV (26.6%) off, and the first misses. 49 more measured values have no calculated one. A measured peak's assignment to a bonding is itself often inferred, and some were measured on another shell, as Ga's and Ge's 3d. Of the shifts in the first two groups, O's 12 were 0.50 eV (32.1%) off; Si's 36 were 0.20 eV (10.8%) off. As a test of the frozen core, HSE06's shifts between gas molecules were set against all-electron ΔSCF in PySCF: O 1s was, on average over 15 shifts, 0.02 eV (1%) off; Hf 4f was, on average over 3 shifts, 0.29 eV (21%) too large; Si 2p was, on average over 5 shifts, 0.26 eV (12%) too large. In r²SCAN, a cell of twice the area moved six shifts in three clean stacks by up to 0.04 eV (4% of a shift of 1 eV), and a 4 × 4 mesh of k-points by up to 0.01. A shift between two layers includes this model's interface dipole. Its error can only be judged from the band offsets, which have the functional's own error too. In our DFT code's HSE06 its barrier for holes from Si into amorphous SiO₂, as a mean over its interfaces, is 0.91 eV (20%) under the median of 4 laboratories' measurements. In our DFT code's HSE06 its barrier for holes from amorphous HfO₂ into amorphous SiO₂, as a mean over its interfaces, is 0.26 eV (25%) under the median of 2 laboratories' measurements. Over this study's defects the size checks average 0.02, 0.03 and 0.07 eV at charges 0, ±1 and ±2 (about 9, 3 and 6% of the initial-state changes), though far-reaching forms have none. At ±3 and ±4, where few have one, the correction for the defect's images averages 0.4 eV (25%). No higher charge has one, so those are the least sure. ", "notes": ["A hole and its periodic images can pull an empty level under the filled ones, and the lowest state then has electrons in that level, which sudden photoemission need not put there. Where that happened or was likely, or the run didn't settle, the value is instead that of the state which direct minimisation reaches from the ground state's orbitals, with no empty bands, of which VASP warns. That is so in HSE06, r²SCAN and PBEsol for Hf260 in the clean stack, Hf265 in the clean stack, Hf255 in the clean stack, Hf268 in the clean stack, Hf268 in charge +1 and Hf268 in charge −1."], "conventions": "A shift is positive where the binding energy is higher, and counts from a layer's mean line in the clean stack: O 1s from that of the amorphous SiO₂ between interfaces 1 and 2, Hf 4f from that of the amorphous HfO₂ and Si 2p from that of the Si. A mean line is that of the layer's regular inner atoms, with their mean initial state and the mean screening of up to three of them. A shift's initial-state part is that of the core's Kohn–Sham level in the ground state, and its final-state part is the rest, which comes from how the hole is screened. Each binding energy is calculated as a difference from the same line in a gas, and put on an absolute scale by the measured O 1s at 539.9 eV in H₂O (as given in Huang, J. Chem. Theory Comput., 20, 7990, 2024) and Si 2p at 107.3 eV in SiH₄ (as given in Ozaki, arXiv:1607.05544, 2016). A shift uses no measured value. The valence edge of Si is its bulk's, at the layer's middle in the clean stack, in each functional's own bands, and a crystal's includes spin–orbit coupling. Its distance from this cell's last filled level is our DFT code's, with r²SCAN's for PBEsol. A measurement from the Fermi level is higher by that level's height over the edge. An IAO charge is an atom's charge in our DFT code's intrinsic atomic orbitals, in HSE06, without the hole. Atoms keep their numbers in the clean stack. A depth counts from the plane that divides two layers, which an interface's own atoms can lie on either side of. Interface 1 is the upper (110) face of Si under SiO₂. Interface 2 is the first interface of SiO₂ with HfO₂. Interface 3 is the second interface of SiO₂ with HfO₂. Interface 4 is the lower (110) face of Si under SiO₂. Added atoms follow the last. A change is an atom's binding energy with the defect, less its own in the clean stack. Places in Å count from the defect's centre, with z across the layers. A size check is what a cell of twice the area, relaxed again, would add to a line's initial-state part, going by the potential at that atom in our DFT code's HSE06. The values don't include it.", "mean_lines_of_the_clean_stack": [{"line": "Si 2p", "layer": "Si", "inner_atoms": 48, "of_which_a_hole_counts_in_the_mean": 1, "shift_eV": "the zero", "Si 2p binding energy from the valence edge of Si, eV": {"HSE06": 99.12, "r²SCAN": 99.26, "PBEsol": 99.57}, "standard_deviation_of_their_initial_state_shifts_in_PBEsol_eV": 0.06, "slope_of_the_layer's_initial_state_shifts_along_z_in_PBEsol_eV_per_nm": 0.02, "part of the line that is screening by the other layers, in the continuum model, eV": 0.03}, {"line": "Si 2p", "layer": "amorphous SiO₂ between interfaces 1 and 2", "inner_atoms": 9, "of_which_a_hole_counts_in_the_mean": 3, "shift_eV": {"HSE06": 3.37, "r²SCAN": 3.46, "PBEsol": 3.07}, "Si 2p binding energy from the valence edge of Si, eV": {"HSE06": 102.49, "r²SCAN": 102.73, "PBEsol": 102.64}, "standard_deviation_of_their_initial_state_shifts_in_PBEsol_eV": 0.2, "slope_of_the_layer's_initial_state_shifts_along_z_in_PBEsol_eV_per_nm": 0.42, "part of the line that is screening by the other layers, in the continuum model, eV": -0.66}, {"line": "O 1s", "layer": "amorphous SiO₂ between interfaces 1 and 2", "inner_atoms": 19, "of_which_a_hole_counts_in_the_mean": 3, "shift_eV": "the zero", "O 1s binding energy from the valence edge of Si, eV": {"HSE06": 531.88, "r²SCAN": 532.19, "PBEsol": 532.32}, "standard_deviation_of_their_initial_state_shifts_in_PBEsol_eV": 0.23, "slope_of_the_layer's_initial_state_shifts_along_z_in_PBEsol_eV_per_nm": 0.42, "part of the line that is screening by the other layers, in the continuum model, eV": -0.62}, {"line": "Hf 4f", "layer": "amorphous HfO₂", "inner_atoms": 14, "of_which_a_hole_counts_in_the_mean": 3, "shift_eV": "the zero", "Hf 4f binding energy from the valence edge of Si, less that of gaseous HfF₄ from the vacuum, eV": {"HSE06": -8.82, "r²SCAN": -8.5, "PBEsol": -8.36}, "standard_deviation_of_their_initial_state_shifts_in_PBEsol_eV": 0.22, "slope_of_the_layer's_initial_state_shifts_along_z_in_PBEsol_eV_per_nm": -0.18, "part of the line that is screening by the other layers, in the continuum model, eV": 0.01}, {"line": "O 1s", "layer": "amorphous HfO₂", "inner_atoms": 29, "of_which_a_hole_counts_in_the_mean": 3, "shift_eV": {"HSE06": -1.73, "r²SCAN": -1.76, "PBEsol": -1.64}, "O 1s binding energy from the valence edge of Si, eV": {"HSE06": 530.15, "r²SCAN": 530.42, "PBEsol": 530.68}, "standard_deviation_of_their_initial_state_shifts_in_PBEsol_eV": 0.32, "slope_of_the_layer's_initial_state_shifts_along_z_in_PBEsol_eV_per_nm": -0.18, "part of the line that is screening by the other layers, in the continuum model, eV": 0.01}, {"line": "Si 2p", "layer": "amorphous SiO₂ between interfaces 3 and 4", "inner_atoms": 11, "of_which_a_hole_counts_in_the_mean": 3, "shift_eV": {"HSE06": 3.28, "r²SCAN": 3.4, "PBEsol": 3.05}, "Si 2p binding energy from the valence edge of Si, eV": {"HSE06": 102.41, "r²SCAN": 102.66, "PBEsol": 102.62}, "standard_deviation_of_their_initial_state_shifts_in_PBEsol_eV": 0.23, "slope_of_the_layer's_initial_state_shifts_along_z_in_PBEsol_eV_per_nm": 0.2, "part of the line that is screening by the other layers, in the continuum model, eV": -0.57}, {"line": "O 1s", "layer": "amorphous SiO₂ between interfaces 3 and 4", "inner_atoms": 14, "of_which_a_hole_counts_in_the_mean": 3, "shift_eV": {"HSE06": -0.12, "r²SCAN": -0.11, "PBEsol": -0.07}, "O 1s binding energy from the valence edge of Si, eV": {"HSE06": 531.76, "r²SCAN": 532.08, "PBEsol": 532.25}, "standard_deviation_of_their_initial_state_shifts_in_PBEsol_eV": 0.2, "slope_of_the_layer's_initial_state_shifts_along_z_in_PBEsol_eV_per_nm": 0.2, "part of the line that is screening by the other layers, in the continuum model, eV": -0.55}], "the_same_atoms_in_the_clean_stack": [{"atom": "O110", "place": "0.6 Å into the amorphous SiO₂ from interface 4", "bonds_angstrom": {"Si239": 1.615, "Si2": 1.657}, "bond_angles_degrees": [140], "iao_charge": -0.89, "O 1s shift, eV": {"HSE06": -0.81, "r²SCAN": -0.8, "PBEsol": -0.76}, "parts_of_PBEsol's_shift_eV": {"initial_state": -0.1, "final_state": -0.66}}, {"atom": "Hf268", "place": "1.4 Å into the amorphous HfO₂ from interface 3", "bonds_angstrom": {"O130": 1.959, "O222": 2.082, "O236": 2.083, "O181": 2.109, "O128": 2.148, "O233": 2.172}, "iao_charge": 1.58, "Hf 4f shift, eV": {"HSE06": 0.03, "r²SCAN": 0.06, "PBEsol": 0.07}, "parts_of_PBEsol's_shift_eV": {"initial_state": -0.05, "final_state": 0.12}}, {"atom": "Si239", "place": "1.1 Å into the amorphous SiO₂ from interface 4", "bonds_angstrom": {"O110": 1.615, "O117": 1.625, "O115": 1.628, "O129": 1.63}, "iao_charge": 1.8, "Si 2p shift, eV": {"HSE06": 3.29, "r²SCAN": 3.41, "PBEsol": 3.03}, "parts_of_PBEsol's_shift_eV": {"initial_state": 1.35, "final_state": 1.68}}], "with_the_defect": [{"charge": "+1", "net_spin_moment_mu_B": 0, "Fermi levels at which our DFT code's HSE06 has it lowest of the charges that stayed at the defect, in eV over the valence edge of Si where that layer comes nearest, in a gap of 1.13 eV": [0.0, 0.92], "place": "1.5 Å into the amorphous SiO₂ from interface 4", "new_bonds_angstrom": {"O110–H291": 0.98}, "atoms_with_a_hole": [{"atom": "O110", "which": "bonded to the added H", "place": "0.8 Å into the amorphous SiO₂ from interface 4", "bonds_angstrom": {"H291": 0.984, "Si239": 1.732, "Si2": 1.864}, "bond_angles_degrees": [114, 114, 130], "iao_charge": -0.73, "O 1s shift, eV": {"HSE06": 2.41, "r²SCAN": 2.34, "PBEsol": 2.14}, "parts_of_PBEsol's_shift_eV": {"initial_state": 2.65, "final_state": -0.51}, "change_eV": {"HSE06": 3.23, "r²SCAN": 3.13, "PBEsol": 2.91}, "parts_of_PBEsol's_change_eV": {"initial_state": 2.75, "final_state": 0.16}, "size_check_eV": 0.02}, {"atom": "Hf268", "which": "5.5 Å from the defect's centre", "place": "1.4 Å into the amorphous HfO₂ from interface 3", "bonds_angstrom": {"O130": 1.959, "O236": 2.079, "O222": 2.082, "O181": 2.127, "O128": 2.137, "O233": 2.16}, "iao_charge": 1.57, "Hf 4f shift, eV": {"HSE06": 0.16, "r²SCAN": 0.17, "PBEsol": 0.16}, "parts_of_PBEsol's_shift_eV": {"initial_state": 0.05, "final_state": 0.11}, "change_eV": {"HSE06": 0.13, "r²SCAN": 0.12, "PBEsol": 0.09}, "parts_of_PBEsol's_change_eV": {"initial_state": 0.1, "final_state": -0.01}, "size_check_eV": 0.0}, {"atom": "Si239", "which": "2.3 Å from the defect's centre", "place": "1.1 Å into the amorphous SiO₂ from interface 4", "bonds_angstrom": {"O117": 1.598, "O115": 1.602, "O129": 1.603, "O110": 1.732}, "iao_charge": 1.81, "Si 2p shift, eV": {"HSE06": 4.42, "r²SCAN": 4.48, "PBEsol": 3.99}, "parts_of_PBEsol's_shift_eV": {"initial_state": 2.35, "final_state": 1.64}, "change_eV": {"HSE06": 1.12, "r²SCAN": 1.07, "PBEsol": 0.96}, "parts_of_PBEsol's_change_eV": {"initial_state": 1.0, "final_state": -0.04}, "size_check_eV": 0.02}], "near_atoms_angstrom": {"H291": [0.0, 0.0, 0.0], "O110": [0.55, -0.41, 0.7], "O148": [-1.02, 1.03, -1.33], "Si239": [2.25, -0.47, 0.34], "Si2": [-0.31, -0.57, 2.35], "O129": [2.29, -0.43, -1.27], "O113": [0.12, 2.81, 0.4], "Si235": [-0.86, 2.62, -0.89], "H109": [-2.64, 1.04, 1.18], "Si165": [-2.07, 0.3, -2.36], "O266": [-1.69, -1.28, -2.35], "O115": [2.9, 0.88, 0.92], "Si1": [-1.74, 1.27, 2.34], "O117": [2.73, -1.84, 1.0], "O111": [-2.68, -2.26, 1.14], "Si5": [-0.4, 3.15, 1.98], "O159": [-1.3, -3.39, -0.94], "Hf268": [-1.09, -0.54, -5.41]}, "PBEsol's initial-state changes of the near atoms' lines, with no hole, eV": {"O110 1s": 2.75, "O148 1s": 0.83, "Si239 2p": 1.0, "Si2 2p": 0.84, "O129 1s": 0.63, "O113 1s": 0.4, "Si235 2p": 0.42, "Si165 2p": 0.38, "O266 1s": 0.25, "O115 1s": 0.63, "Si1 2p": 0.43, "O117 1s": 0.72, "O111 1s": 0.35, "Si5 2p": 0.31, "O159 1s": 0.23}}, {"charge": "−1", "net_spin_moment_mu_B": 0, "Fermi levels at which our DFT code's HSE06 has it lowest of the charges that stayed at the defect, in eV over the valence edge of Si where that layer comes nearest, in a gap of 1.13 eV": [0.93, 1.13], "place": "0.6 Å into the amorphous SiO₂ from interface 3", "new_bonds_angstrom": {"O222–Hf263": 2.32, "Hf249–H291": 2.28, "Hf268–H291": 2.03}, "atoms_with_a_hole": [{"atom": "O110", "which": "4.4 Å from the defect's centre", "place": "0.6 Å into the amorphous SiO₂ from interface 4", "bonds_angstrom": {"Si239": 1.617, "Si2": 1.651}, "bond_angles_degrees": [140], "iao_charge": -0.89, "O 1s shift, eV": {"HSE06": -0.97, "r²SCAN": -0.95, "PBEsol": -0.89}, "parts_of_PBEsol's_shift_eV": {"initial_state": -0.23, "final_state": -0.66}, "change_eV": {"HSE06": -0.16, "r²SCAN": -0.16, "PBEsol": -0.12}, "parts_of_PBEsol's_change_eV": {"initial_state": -0.13, "final_state": 0.01}, "size_check_eV": -0.02}, {"atom": "Hf268", "which": "bonded to the added H", "place": "1.2 Å into the amorphous HfO₂ from interface 3", "bonds_angstrom": {"O130": 1.973, "H291": 2.031, "O236": 2.062, "O181": 2.118, "O222": 2.137, "O233": 2.275, "O128": 2.336}, "iao_charge": 1.47, "Hf 4f shift, eV": {"HSE06": -0.64, "r²SCAN": -0.56, "PBEsol": -0.52}, "parts_of_PBEsol's_shift_eV": {"initial_state": -0.48, "final_state": -0.04}, "change_eV": {"HSE06": -0.67, "r²SCAN": -0.62, "PBEsol": -0.59}, "parts_of_PBEsol's_change_eV": {"initial_state": -0.43, "final_state": -0.16}, "size_check_eV": -0.01}, {"atom": "Si239", "which": "4.4 Å from the defect's centre", "place": "1.1 Å into the amorphous SiO₂ from interface 4", "bonds_angstrom": {"O110": 1.617, "O129": 1.618, "O117": 1.628, "O115": 1.631}, "iao_charge": 1.8, "Si 2p shift, eV": {"HSE06": 3.12, "r²SCAN": 3.25, "PBEsol": 2.9}, "parts_of_PBEsol's_shift_eV": {"initial_state": 1.21, "final_state": 1.69}, "change_eV": {"HSE06": -0.17, "r²SCAN": -0.16, "PBEsol": -0.13}, "parts_of_PBEsol's_change_eV": {"initial_state": -0.14, "final_state": 0.01}, "size_check_eV": -0.03}], "near_atoms_angstrom": {"H291": [0.0, 0.0, 0.0], "Hf268": [-0.83, 0.57, -1.77], "O222": [1.09, -0.36, -1.85], "Hf249": [1.9, -1.24, -0.13], "O266": [-1.93, -0.19, 1.29], "O181": [-1.92, 1.8, -0.44], "Si165": [-2.12, 1.39, 1.14], "O269": [2.65, 0.86, -0.32], "O143": [1.08, -2.24, 1.4], "O236": [0.43, 2.16, -2.14], "O130": [-2.26, -0.76, -2.04], "O148": [-1.06, 2.17, 2.08], "O129": [2.33, 0.61, 2.18], "Si197": [-2.47, -1.67, 1.54], "Hf263": [2.32, 1.55, -2.3], "Si246": [3.06, 1.6, 1.09], "O159": [-1.36, -2.39, 2.46], "O110": [0.67, 0.57, 4.28], "Si239": [2.22, 0.56, 3.79]}, "PBEsol's initial-state changes of the near atoms' lines, with no hole, eV": {"Hf268 4f": -0.43, "O222 1s": -0.07, "Hf249 4f": -0.22, "O266 1s": -0.75, "O181 1s": -0.34, "Si165 2p": -0.43, "O269 1s": -0.55, "O143 1s": -0.48, "O236 1s": -0.24, "O130 1s": -0.29, "O148 1s": -0.37, "O129 1s": -0.27, "Si197 2p": -0.4, "Hf263 4f": -0.09, "Si246 2p": -0.42, "O159 1s": -0.34}}], "agreement_of_the_functionals_on_the_changes": {"margin": 0.1, "all methods": {"on_each_atom's_sign": {"agree": 5, "disagree": 0, "too_close_to_tell": 1}, "on_each_pair's_order": {"agree": 14, "disagree": 0, "too_close_to_tell": 1}}, "r²SCAN against HSE06": {"on_each_atom's_sign": {"agree": 6, "disagree": 0}, "on_each_pair's_order": {"agree": 14, "disagree": 0, "too_close_to_tell": 1}, "mean_difference": -0.0167, "mean_absolute_difference_as_percent_of_the_mean_size": 4.0, "mean_absolute_difference_in_changes_between_atoms_as_percent_of_their_mean_size": 4.0}, "PBEsol against HSE06": {"on_each_atom's_sign": {"agree": 5, "disagree": 0, "too_close_to_tell": 1}, "on_each_pair's_order": {"agree": 14, "disagree": 0, "too_close_to_tell": 1}, "mean_difference": -0.06, "mean_absolute_difference_as_percent_of_the_mean_size": 12.4, "mean_absolute_difference_in_changes_between_atoms_as_percent_of_their_mean_size": 11.3}}, "median minutes for one hole on 32 CPUs, with each functional starting from the last one's orbitals": {"PBEsol": 10.3, "r²SCAN": 9.6, "HSE06": 57.3}, "run_times": ["single points of the ground state in VASP, in PBEsol, then r²SCAN, then HSE06, 3 runs (290 to 291 atoms): 6,382 to 8,496 s each on 32 vCPUs (AMD EPYC).", "single points with a core hole in VASP, in PBEsol, then r²SCAN, then HSE06, 22 runs (290 to 291 atoms): 3,461 to 9,476 s each on 32 vCPUs (AMD EPYC, Intel Xeon).", "single points with a core hole and no empty bands in VASP, from PBEsol's ground state, in PBEsol, then r²SCAN, then HSE06, 6 runs (290 to 291 atoms): 10,421 to 34,290 s each on 32 vCPUs (AMD EPYC, Intel Xeon)."]}